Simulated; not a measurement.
{"formula": "Mg15Sb", "space_group": "P-6m2", "property": "optical response and colour of a metal", "method": {"name": "r²SCAN", "program": "dft", "known_error": "In our tests on 21 metals, its reflectance near 633 nm missed the measured one by 4 percentage points in the median, but by 19 to 28 in copper, TiN and AuAl₂, and in an earlier test by 38 in VN."}, "notes": ["The spectrum is that of independent particles, without local fields or spin–orbit coupling. The free electrons' damping isn't calculated, but taken as 0.1 eV. The transitions between bands are smeared by 0.1 eV, and their lifetimes, which would smooth peaks and dips, are left out.", "A reflectance is a flat surface's at normal incidence, and the colour is that of its mirror reflection in daylight. They and ε are means over polarisations. The film is free-standing and has that mean ε, and the sunlight is AM1.5G. The sphere is far smaller than the wavelength, and a value for a range is a mean over photon energy.", "The lowest plasmon is taken as the first energy at which ε₁ rises through zero with an ε₂ under 2, or under 5 if that zero is sharp. The strongest peak of energy loss can lie far higher. Over 8 eV ε₁ often grazes zero, so the plasmon can be many eV wide, and another zero could have counted. Its energy hasn't been tested against measurement."], "structure": {"cell": {"a": 6.356, "c": 10.341}, "sites": [["Mg", "1a", 0, 0, 0], ["Mg", "2h", "1/3", "2/3", 0.249], ["Mg", "3j", 0.5007, 0.4993, 0], ["Mg", "3k", 0.4985, 0.5015, 0.5], ["Mg", "6n", 0.8322, 0.1678, 0.2501], ["Sb", "1b", 0, 0, 0.5]], "relaxed_in": "r²SCAN", "starting_structure": "a calculated one from the Materials Project"}, "values": {"unscreened_plasma_energy_of_free_electrons_eV": 4.59, "least_unscreened_plasma_energy_over_polarisations_eV": 4.44, "polarisation_of_plasmon_and_onset": "none, as they are those of the mean ε", "lowest_plasmon_eV": 11.45, "interband_onset_eV": null, "reflectance_percent": {"450 nm": 86, "550 nm": 86, "633 nm": 85, "650 nm": 85}, "permittivity_at_633_nm": {"ε1": -31, "ε2": 16}, "interband_ε2": {"0.5 eV": 168, "0.75 eV": 119, "1 eV": 85, "1.25 eV": 47, "1.5 eV": 30, "2 eV": 15, "3 eV": 4.2, "5 eV": 0.92}, "plasmonic_quality_−ε1/ε2_at_633_nm": 1.9, "colour_CIELAB": {"L*": 94, "a*": 0, "b*": 0, "C*": 0}, "sunlight_absorbed_by_an_opaque_piece_percent": 15, "daylight_through_a_10_nm_film_percent": 20, "width_of_hyperbolic_range_eV": 0.0, "absorption_of_a_small_sphere_in_water_um2_per_um3": {"400 to 700 nm": 6.4, "700 to 1350 nm": 1.5}, "mean_interband_ε2_from_800_to_2500_nm": 83}, "ground_state": {"method": "r²SCAN", "program": "dft", "energy_above_hull_meV_per_atom": 49, "magnetic_order": "none"}, "notes_on_the_results": {"notes": ["The free electrons' plasma energy is 4.59 eV (4.4 across c and 4.9 along c). With the transitions between bands, the lowest plasmon lies at 11.45 eV, where the mean ε₁ rises through zero and ε₂, with the free electrons' part, is 0.09.", "The mean ε₂ of the transitions between bands is already over 1 at 0.3 eV, the lowest energy that is looked at, so no onset is given. A clear window, in which it stays under 1 just above the plasmon, is looked for only where the plasmon lies under 5 eV.", "At 633 nm, depending on the polarisation, it reflects 84% across c and 87% along c, a contrast of 3 points.", "The absorption of a small sphere of it in water has no strong, clear peak between 0.5 and 5 eV, but rises to 302 μm² per μm³ by 5 eV. The sphere's plasmon needs ε₁ near −3.5 and a small ε₂."]}, "run_times": {"this_property": ["r²SCAN single point with independent-particle optics (16 atoms, 245 k-points, 190 bands, k·p interpolation between the k-points): 2.5 min on 4 vCPUs (Intel Xeon)."]}}